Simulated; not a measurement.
{"formula": "AgSc(SeO4)2", "space_group": "C2/m", "property": "band gap", "method": {"name": "HSE06, without phonons or spin–orbit coupling, but for the values that name the coupling", "program": "dft", "known_error": "In our tests on 80 compounds of Cu or Ag, HSE06 missed the measured gap by 0.35 eV on average, and was usually too narrow."}, "notes": ["Coordinates of k are in the reciprocal axes of the conventional cell."], "values": {"band_gap_eV": 3.97, "gap_type": "indirect", "valence_top_at": "zone-boundary point k = (0.5, 0.5, −0.5)", "conduction_bottom_at": "Γ", "least_direct_gap_eV": 4.21, "least_direct_gap_at": "Γ", "band_gap_with_spin_orbit_eV": 3.92}, "structure": {"cell": {"a": 8.59, "b": 5.611, "c": 7.308, "beta": 91.4}, "sites": [["Ag", "2a", 0, 0, 0], ["Sc", "2c", 0, 0, 0.5], ["Se", "4i", 0.3531, 0, 0.2694], ["O", "4i", 0.233, 0, 0.4414], ["O", "4i", 0.2693, 0, 0.0695], ["O", "8j", 0.0337, 0.2614, 0.7061]], "relaxed_in": "r²SCAN", "starting_structure": "a calculated one, made by putting other elements into a structure from the Materials Project or the Crystallography Open Database and relaxing it with the learned potential PET-OMat"}, "ground_state": {"method": "r²SCAN", "program": "dft", "energy_above_hull_meV_per_atom": 12, "band_gap_eV": 2.58, "magnetic_order": "none"}, "notes_on_the_results": {"notes": ["The gap with spin–orbit coupling is HSE06's, less the 0.05 eV that the coupling takes from the gap in r²SCAN on this structure."]}, "run_times": {"this_property": ["HSE06 single point with band energies (12 atoms, 64 k-points, bands at 4 k-points): 20 s on 16 vCPUs (AMD EPYC).", "r²SCAN+SOC single point with band energies (12 atoms, 48 k-points, with a search for the band edges over many further k-points): 10 s on 16 vCPUs (AMD EPYC).", "Together these used 8.0 vCPU-minutes.", "Of these, the runs added for a study of the band edges with spin–orbit coupling (methods run: r²SCAN+SOC) used 2.7 vCPU-minutes.", "A calculation may also rest on runs that weren't added for it."]}}